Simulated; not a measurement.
{"series": "A free film of monoclinic (P2₁/c) Hf0.5Zr0.5O2 with (-101) faces, 8 layers of cations thick, at its crystal's own lattice, bare", "what_changes": "the cell, in which a larger one allows more reconstructions", "about": "These values are gathered from the members' own records, and the series may have further members that aren't given here. A pair of members is compared in the methods that have both. The methods disagree on it if two put it in opposite orders, each by more than any stated margin, and it's otherwise too close to tell if one is within that margin. Signs are counted likewise. A percentage is null where the mean size is within the margin. Agreement between methods doesn't show that they're right.", "quantities": [{"quantity": "the mean surface energy of its two faces, in J/m²", "methods_and_checks": ["Single points, in VASP unless another code is named, on r²SCAN+rVV10 structures that the learned potential PET-MAD searched, at 0 K with static nuclei. One-shot HSE06 is HSE06's energy and levels on r²SCAN+rVV10's orbitals, without self-consistency. r²SCAN+rVV10's bare surface energies, as means over Wulff shapes, against 17 measured on oxides, nearly all by calorimetry on powders: 28% off on average (our mark is 25%), and 7 are too large in size; the changes between them are 79% off (mark 50%), and 37 of 49 go the right way. This missed our marks. The measurements disagree too: monoclinic ZrO2 has 3.45 J/m² by its heat of solution (Radha et al., 2009), and 1.93 by that of adsorbing water (Drazin and Castro, 2015). r²SCAN+rVV10's shifts of the outer atoms, against 18 from diffraction on TiO2, Al2O3, MgO and ZnO: 64% off on average (our mark is 40%), and 12 are too large in size; 16 of 18 have the right sign. This missed our marks. A search with twice the effort, from another seed, found a lower form, by over 0.02 J/m², in 0 of 40 bare films that keep their phase. The largest gain was 0.00 J/m², or 0% of their mean surface energy. The records give the forms so found, but a film with no such start may have missed as much."], "members": [{"member": "1×1", "r²SCAN+rVV10": 1.726, "r²SCAN": 1.528, "PBEsol": 1.403, "LDA": 1.578, "one-shot HSE06": 1.414, "HSE06": 1.411}, {"member": "1×2", "r²SCAN+rVV10": 1.726, "r²SCAN": 1.527, "PBEsol": 1.403, "LDA": 1.578, "one-shot HSE06": 1.412}, {"member": "2×1", "note": "It was cut through a plane of cations, which left at least one face grooved or stepped, with its outer plane only partly filled. Its layers here are equal groups of cations in order of their heights as cut, and one may span two planes.", "r²SCAN+rVV10": 1.711, "r²SCAN": 1.478, "PBEsol": 1.364, "LDA": 1.574, "one-shot HSE06": 1.348}], "agreement": {"margin": 0.02, "all methods": {"on_each_member's_sign": {"agree": 3, "disagree": 0}, "on_each_pair's_order": {"agree": 0, "disagree": 0, "too_close_to_tell": 3}}, "r²SCAN against r²SCAN+rVV10": {"on_each_member's_sign": {"agree": 3, "disagree": 0}, "on_each_pair's_order": {"agree": 0, "disagree": 0, "too_close_to_tell": 3}, "mean_difference": -0.21, "mean_absolute_difference_as_percent_of_the_mean_size": 12.2, "mean_absolute_difference_in_changes_between_members_as_percent_of_their_mean_size": null}, "PBEsol against r²SCAN+rVV10": {"on_each_member's_sign": {"agree": 3, "disagree": 0}, "on_each_pair's_order": {"agree": 0, "disagree": 0, "too_close_to_tell": 3}, "mean_difference": -0.331, "mean_absolute_difference_as_percent_of_the_mean_size": 19.2, "mean_absolute_difference_in_changes_between_members_as_percent_of_their_mean_size": null}, "LDA against r²SCAN+rVV10": {"on_each_member's_sign": {"agree": 3, "disagree": 0}, "on_each_pair's_order": {"agree": 0, "disagree": 0, "too_close_to_tell": 3}, "mean_difference": -0.144, "mean_absolute_difference_as_percent_of_the_mean_size": 8.4, "mean_absolute_difference_in_changes_between_members_as_percent_of_their_mean_size": null}, "one-shot HSE06 against r²SCAN+rVV10": {"on_each_member's_sign": {"agree": 3, "disagree": 0}, "on_each_pair's_order": {"agree": 0, "disagree": 0, "too_close_to_tell": 3}, "mean_difference": -0.33, "mean_absolute_difference_as_percent_of_the_mean_size": 19.2, "mean_absolute_difference_in_changes_between_members_as_percent_of_their_mean_size": null}}}, {"quantity": "the film's energy over the compound's usual crystal, in meV per cation", "methods_and_checks": ["Single points, in VASP unless another code is named, on r²SCAN+rVV10 structures that the learned potential PET-MAD searched, at 0 K with static nuclei. One-shot HSE06 is HSE06's energy and levels on r²SCAN+rVV10's orbitals, without self-consistency. r²SCAN+rVV10's bare surface energies, as means over Wulff shapes, against 17 measured on oxides, nearly all by calorimetry on powders: 28% off on average (our mark is 25%), and 7 are too large in size; the changes between them are 79% off (mark 50%), and 37 of 49 go the right way. This missed our marks. The measurements disagree too: monoclinic ZrO2 has 3.45 J/m² by its heat of solution (Radha et al., 2009), and 1.93 by that of adsorbing water (Drazin and Castro, 2015). r²SCAN+rVV10's shifts of the outer atoms, against 18 from diffraction on TiO2, Al2O3, MgO and ZnO: 64% off on average (our mark is 40%), and 12 are too large in size; 16 of 18 have the right sign. This missed our marks. A search with twice the effort, from another seed, found a lower form, by over 0.02 J/m², in 0 of 40 bare films that keep their phase. The largest gain was 0.00 J/m², or 0% of their mean surface energy. The records give the forms so found, but a film with no such start may have missed as much."], "members": [{"member": "1×1", "r²SCAN+rVV10": 471.9, "r²SCAN": 417.6, "PBEsol": 383.5, "LDA": 431.4, "one-shot HSE06": 386.6, "HSE06": 385.6}, {"member": "1×2", "r²SCAN+rVV10": 471.8, "r²SCAN": 417.5, "PBEsol": 383.4, "LDA": 431.2, "one-shot HSE06": 385.9}, {"member": "2×1", "note": "It was cut through a plane of cations, which left at least one face grooved or stepped, with its outer plane only partly filled. Its layers here are equal groups of cations in order of their heights as cut, and one may span two planes.", "r²SCAN+rVV10": 467.8, "r²SCAN": 403.9, "PBEsol": 372.8, "LDA": 430.3, "one-shot HSE06": 368.4}], "agreement": {"margin": 3.0, "all methods": {"on_each_member's_sign": {"agree": 3, "disagree": 0}, "on_each_pair's_order": {"agree": 0, "disagree": 0, "too_close_to_tell": 3}}, "r²SCAN against r²SCAN+rVV10": {"on_each_member's_sign": {"agree": 3, "disagree": 0}, "on_each_pair's_order": {"agree": 2, "disagree": 0, "too_close_to_tell": 1}, "mean_difference": -57.5, "mean_absolute_difference_as_percent_of_the_mean_size": 12.2, "mean_absolute_difference_in_changes_between_members_as_percent_of_their_mean_size": null}, "PBEsol against r²SCAN+rVV10": {"on_each_member's_sign": {"agree": 3, "disagree": 0}, "on_each_pair's_order": {"agree": 2, "disagree": 0, "too_close_to_tell": 1}, "mean_difference": -90.6, "mean_absolute_difference_as_percent_of_the_mean_size": 19.3, "mean_absolute_difference_in_changes_between_members_as_percent_of_their_mean_size": null}, "LDA against r²SCAN+rVV10": {"on_each_member's_sign": {"agree": 3, "disagree": 0}, "on_each_pair's_order": {"agree": 0, "disagree": 0, "too_close_to_tell": 3}, "mean_difference": -39.5, "mean_absolute_difference_as_percent_of_the_mean_size": 8.4, "mean_absolute_difference_in_changes_between_members_as_percent_of_their_mean_size": null}, "one-shot HSE06 against r²SCAN+rVV10": {"on_each_member's_sign": {"agree": 3, "disagree": 0}, "on_each_pair's_order": {"agree": 2, "disagree": 0, "too_close_to_tell": 1}, "mean_difference": -90.2, "mean_absolute_difference_as_percent_of_the_mean_size": 19.2, "mean_absolute_difference_in_changes_between_members_as_percent_of_their_mean_size": null}}}, {"quantity": "the film's gap, in eV", "methods_and_checks": ["Single points, in VASP unless another code is named, on r²SCAN+rVV10 structures that the learned potential PET-MAD searched, at 0 K with static nuclei. One-shot HSE06 is HSE06's energy and levels on r²SCAN+rVV10's orbitals, without self-consistency. The crystals' ionisation energies in HSE06, one-shot or self-consistent, against 9 from photoemission on oxides and GaN: 7% off on average (our mark is 10%), and 3 are too large in size; the changes between them are 71% off (mark 50%), and 24 of 27 go the right way. This missed our marks. A search with twice the effort, from another seed, found a lower form, by over 0.02 J/m², in 0 of 40 bare films that keep their phase. The largest gain was 0.00 J/m², or 0% of their mean surface energy. The records give the forms so found, but a film with no such start may have missed as much. One-shot gaps are wider than self-consistent ones by 10% in TiO2, 32% in CeO2, and within 5% of them in our other compounds that had both."], "members": [{"member": "1×1", "r²SCAN+rVV10": 4.6, "one-shot HSE06": 5.81, "HSE06": 5.71}, {"member": "1×2", "r²SCAN+rVV10": 4.6, "one-shot HSE06": 5.81}, {"member": "2×1", "note": "It was cut through a plane of cations, which left at least one face grooved or stepped, with its outer plane only partly filled. Its layers here are equal groups of cations in order of their heights as cut, and one may span two planes.", "r²SCAN+rVV10": 4.34, "one-shot HSE06": 5.54}], "agreement": {"margin": 0.05, "all methods": {"on_each_member's_sign": {"agree": 3, "disagree": 0}, "on_each_pair's_order": {"agree": 2, "disagree": 0, "too_close_to_tell": 1}}, "one-shot HSE06 against r²SCAN+rVV10": {"on_each_member's_sign": {"agree": 3, "disagree": 0}, "on_each_pair's_order": {"agree": 2, "disagree": 0, "too_close_to_tell": 1}, "mean_difference": 1.21, "mean_absolute_difference_as_percent_of_the_mean_size": 26.7, "mean_absolute_difference_in_changes_between_members_as_percent_of_their_mean_size": 3.8}}}, {"quantity": "the crystal's ionisation energy through the film's faces, as their mean, in eV", "methods_and_checks": ["Single points, in VASP unless another code is named, on r²SCAN+rVV10 structures that the learned potential PET-MAD searched, at 0 K with static nuclei. One-shot HSE06 is HSE06's energy and levels on r²SCAN+rVV10's orbitals, without self-consistency. The crystals' ionisation energies in HSE06, one-shot or self-consistent, against 9 from photoemission on oxides and GaN: 7% off on average (our mark is 10%), and 3 are too large in size; the changes between them are 71% off (mark 50%), and 24 of 27 go the right way. This missed our marks. A search with twice the effort, from another seed, found a lower form, by over 0.02 J/m², in 0 of 40 bare films that keep their phase. The largest gain was 0.00 J/m², or 0% of their mean surface energy. The records give the forms so found, but a film with no such start may have missed as much. One-shot gaps are wider than self-consistent ones by 10% in TiO2, 32% in CeO2, and within 5% of them in our other compounds that had both."], "members": [{"member": "1×1", "r²SCAN+rVV10": 6.7, "one-shot HSE06": 7.44, "HSE06": 7.37}, {"member": "1×2", "r²SCAN+rVV10": 6.7, "one-shot HSE06": 7.43}, {"member": "2×1", "note": "It was cut through a plane of cations, which left at least one face grooved or stepped, with its outer plane only partly filled. Its layers here are equal groups of cations in order of their heights as cut, and one may span two planes.", "r²SCAN+rVV10": 6.7, "one-shot HSE06": 7.43}], "agreement": {"margin": 0.05, "all methods": {"on_each_member's_sign": {"agree": 3, "disagree": 0}, "on_each_pair's_order": {"agree": 0, "disagree": 0, "too_close_to_tell": 3}}, "one-shot HSE06 against r²SCAN+rVV10": {"on_each_member's_sign": {"agree": 3, "disagree": 0}, "on_each_pair's_order": {"agree": 0, "disagree": 0, "too_close_to_tell": 3}, "mean_difference": 0.733, "mean_absolute_difference_as_percent_of_the_mean_size": 10.9, "mean_absolute_difference_in_changes_between_members_as_percent_of_their_mean_size": null}}}, {"quantity": "the mean surface stress, in N/m", "methods_and_checks": ["Single points, in VASP unless another code is named, on r²SCAN+rVV10 structures that the learned potential PET-MAD searched, at 0 K with static nuclei. One-shot HSE06 is HSE06's energy and levels on r²SCAN+rVV10's orbitals, without self-consistency. It hasn't been checked against measurements. A search with twice the effort, from another seed, found a lower form, by over 0.02 J/m², in 0 of 40 bare films that keep their phase. The largest gain was 0.00 J/m², or 0% of their mean surface energy. The records give the forms so found, but a film with no such start may have missed as much."], "members": [{"member": "1×1", "r²SCAN+rVV10": -0.92}, {"member": "1×2", "r²SCAN+rVV10": -0.93}, {"member": "2×1", "note": "It was cut through a plane of cations, which left at least one face grooved or stepped, with its outer plane only partly filled. Its layers here are equal groups of cations in order of their heights as cut, and one may span two planes.", "r²SCAN+rVV10": 0.55}]}]}